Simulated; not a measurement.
{"formula": "CrP4", "space_group": "C2/c", "property": "sound speeds, the Debye temperature, and rough estimates of the thermal conductivity", "method": {"name": "Christoffel's equation for sound, starting from the crystal as relaxed in rev-vdW-DF2", "program": "VASP 6.6.1", "run_in": "rev-vdW-DF2", "by_quantity": ["Debye temperature, longitudinal speed of sound, transverse speed of sound: rev-vdW-DF2, from the elastic constants"], "in_general": "The elastic constants, from strained cells in the ground state's own method, give the speeds and the Debye temperature. Cahill's model gives the conductivity of a glass, and Slack's formula a rough one for the crystal, with no scattering calculated and the anharmonicity guessed from Poisson's ratio. In our test on 51 measured crystals, with r²SCAN's elastic constants, Slack's was typically off by a factor of 2.6, either way. The ground state's own program gives the stresses. Our own scripts fit the elastic constants to them, and apply the published formulas."}, "structure": {"cell": {"a": 5.195, "b": 10.731, "c": 5.698, "beta": 110.33}, "sites": [["Cr", "4e", 0, 0.0596, 0.25], ["P", "8f", 0.2268, 0.2823, 0.8086], ["P", "8f", 0.228, 0.4107, 0.3243]], "relaxed_in": "rev-vdW-DF2", "starting_structure": "a calculated one from the Materials Project"}, "values": {"longitudinal_sound_speed_of_a_polycrystal_in_km/s": 8.24, "shear_sound_speed_of_a_polycrystal_in_km/s": 5.12, "Debye_mean_of_the_sound_speeds_in_km/s": 5.56, "highest_sound_speed_in_any_direction_in_km/s": 9.49, "lowest_sound_speed_in_any_direction_in_km/s": 4.13, "acoustic_impedance_of_a_polycrystal_in_MRayl": 32.3, "Debye_temperature_from_the_elastic_constants_in_K": 673, "least_lattice_thermal_conductivity_at_300_K_by_Cahill's_model_in_W/(m_K)": 1.3, "lattice_thermal_conductivity_at_300_K_by_Slack's_formula_in_W/(m_K)": null}, "notes_on_the_results": {"notes": ["Sound, from the elastic constants by VASP's rev-vdW-DF2: in a polycrystal 8.24 km/s lengthwise and 5.12 in shear, from a bulk modulus of 129 GPa, a shear modulus of 103 GPa and a density of 3.92 g/cm³. Its acoustic impedance is 32.3 MRayl.", "The three waves' speeds in km/s are 9.00, 6.29 and 4.62 along a; 8.65, 6.29 and 4.13 along b; 7.50, 5.01 and 4.45 along c. Over all directions they range from 4.13 to 9.49.", "Debye temperature: 673 K, from a mean speed of 5.56 km/s, which is over the single crystal's directions and weights the slowest waves most.", "Cahill's model gives 1.30 W/(m K) at 300 K for the conductivity that its lattice would have as a glass, which is roughly the least that it could have.", "In rev-vdW-DF2 it is a metal, whose electrons carry and scatter heat, so Slack's estimate is left out."]}, "run_times": {"this_calculation": ["The learned potential PET-OMat, finite-difference Hessian to precondition DFT's relaxation, 8 runs (10 atoms): 13 to 15 s each on 4 vCPUs (AMD EPYC), summing to 1.9 min.", "VASP, rev-vdW-DF2 relaxation in a fixed cell for the elastic constants, 8 runs (10 atoms, 1,210 k-points): from 10 min (3 steps) to 48 min (6 steps) on 16 vCPUs, summing to 3.0 h.", "Together these used 48 vCPU-hours."]}}